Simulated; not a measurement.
{"formula": "Ba2ZnWO6", "space_group": "Fm-3m", "property": "relaxed structure and ground state", "method": {"name": "rVV10", "program": "VASP 6.6.1", "in_general": "The crystal is relaxed with density functional theory in VASP, a plane-wave PAW code, using rVV10, a nonlocal van der Waals functional, with spin. DFT starts from a learned potential's guess (PET-MAD or PET-OMat) where that lies near the starting structure, and from the starting structure too where the guess goes far. A few collinear magnetic orders are tried wherever a moment survives, and the relaxation keeps the starting symmetry unless such an order lowers it. All this is at 0 K, for perfectly ordered crystals, without zero-point energy, spin–orbit coupling or a Hubbard U. VASP gives the energies, forces and stresses, and our own optimiser moves the atoms and the cell, with the stress corrected for the finite cutoff."}, "values": {"volume_Å3_per_atom": 13.89, "density_g_per_cm3": 7.41, "formation_energy_eV_per_atom": -2.672, "band_gap_eV": 2.99, "least_direct_gap_eV": 3.04, "magnetic_order": "none"}, "structure": {"cell": {"a": 8.22}, "sites": [["Ba", "8c", 0.25, 0.25, 0.25], ["Zn", "4a", 0, 0, 0], ["W", "4b", 0.5, 0.5, 0.5], ["O", "24e", 0.2624, 0, 0]], "relaxed_in": "rVV10", "starting_structure": "a calculated one from the Materials Project", "before_relaxation": {"space_group": "Fm-3m", "cell": {"a": 8.261}, "sites": [["Ba", "8c", 0.25, 0.25, 0.25], ["Zn", "4a", 0, 0, 0], ["W", "4b", 0.5, 0.5, 0.5], ["O", "24e", 0.2623, 0, 0]]}}, "notes_on_the_results": {"notes": ["Relaxed Ba₂ZnWO₆: space group Fm-3m, 10 atoms in the primitive cell, 13.89 Å³ per atom, 7.41 g/cm³", "Neighbours: Ba has 12 O at 2.91 Å [BaO₁₂ cuboctahedron]. Zn has 6 O at 2.16 Å [ZnO₆ octahedron]. W has 6 O at 1.95 Å [WO₆ octahedron]. O has 1 W at 1.95 Å, 1 Zn at 2.16 Å (W–O–Zn 180°) and 4 Ba at 2.91 Å. The shortest Ba–Zn distance is 3.56 Å and Ba–W 3.56 Å.", "Formation energy: −2.672 eV per atom, from bcc Ba (space group Im-3m), hcp Zn (space group P6_3/mmc), bcc W (space group Im-3m) and O₂ molecules.", "Magnetism: no moments survive from a start with parallel spins.", "Band gap (rVV10): 2.99 eV, indirect, from Γ to X. The least direct gap is 3.04 eV, at X."]}, "run_times": {"this_calculation": ["VASP, rVV10 single point, 2 runs (10 atoms): 40 s (4×4×4 k-mesh, spin-polarised, light settings) and 57 s (5×5×5 k-mesh) on 16 vCPUs.", "The learned potential PET-OMat, finite-difference Hessian to precondition DFT's relaxation (10 atoms): 7 s on 4 vCPUs (AMD EPYC).", "VASP, rVV10 relaxation (10 atoms, 4×4×4 k-mesh, 3 steps): 1.7 min on 16 vCPUs (Intel Xeon).", "VASP, rVV10 single point with band energies (10 atoms, 4×4×4 k-mesh, bands at 62 k-points): 85 s on 16 vCPUs (AMD EPYC).", "Together these used 76 vCPU-minutes."]}}